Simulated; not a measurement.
{"formula": "TiFePdGa", "space_group": "F-43m", "property": "magnetic ground state among collinear orders", "method": {"name": "r²SCAN", "program": "dft", "known_error": "On metals of V to Ni other than oxides and halides in our tests, it told rightly whether a magnet has a net moment or is an antiferromagnet in 82 of 96, made strong magnets' net moments 14% too large on average, and gave moments to 13 of 22 that have no magnetic order. Its competing phases and elements may have used any of our builds. Put on one zero, their energies agreed within 0.13 meV per atom in nine of ten, but about one magnetic run in fifty ended in another state."}, "notes": ["The moments are spins alone, and a site's is that within a sphere whose radius is about 0.4 of its atom's shortest bond.", "r²SCAN puts the magnetic metals Cr, Fe and Co too low in energy beside many of their compounds, so one that has been made can seem unstable, most of all where that element is among its competing phases.", "Plain r²SCAN's moments in the antiferromagnetic metals that we tested were about right where the measured ones are large, but 1 to 2 μB too high where those are about 2 μB or less. Plain r²SCAN also gives moments, small or large, to many metals that have no magnetic order."], "caution": "Some of these results are doubtful; see the notes after them.", "values": {"magnetic_order": "antiferromagnetic", "kind_of_order_is_decided_in_this_method": true, "net_moment_μB_per_formula_unit": 0.0, "site_moments_μB": {"Fe": [2.13, -2.13], "Pd": [0.07, -0.07]}, "list_of_orders": [{"order": "the ground state's order (spins opposed in 2/3 of the Fe–Fe pairs at 4.29 Å and none at 6.07 Å)", "energy_meV_per_magnetic_atom": -81}, {"order": "spins opposed in 2/3 of the Fe–Fe pairs at 4.29 Å and 1/3 at 6.07 Å", "energy_meV_per_magnetic_atom": -52}, {"order": "parallel spins on Fe with Ti opposed", "energy_meV_per_magnetic_atom": 0}, {"order": "spins opposed in half of the Fe–Fe pairs at 4.29 Å and all at 6.07 Å", "energy_meV_per_magnetic_atom": 20}]}, "structure": {"cell": {"a": 6.058}, "sites": [["Ti", "4a", 0, 0, 0], ["Fe", "4c", 0.25, 0.25, 0.25], ["Pd", "4d", 0.75, 0.75, 0.75], ["Ga", "4b", 0.5, 0.5, 0.5]], "relaxed_in": "r²SCAN", "starting_structure": "a calculated one from the Open Quantum Materials Database"}, "ground_state": {"method": "r²SCAN", "program": "dft", "energy_above_hull_meV_per_atom": 54}, "notes_on_the_results": {"notes": ["By their coarse meshes of k-points, the list's energies can be several meV off.", "Spins are opposed in 2/3 of the Fe–Fe pairs at 4.28 Å and in none at 6.06 Å. The spins form alternating (100) layers, 3.0 Å apart.", "This is the lowest state found from nine collinear starts. The list's distances and energies, per Fe, are from rougher runs with fewer k-points, on the structure relaxed from parallel spins. With the two compared states relaxed and with the full k-points, this state lies 78 meV per Fe below the state whose large Fe spins are parallel. The list leaves out the state without moments, which lies at +449.", "In its magnetic order, a distortion strains the crystal by up to 0.3%, which is averaged out in the structure that is given."]}}